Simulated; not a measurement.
{"formula": "RbO3", "space_group": "P2_1/c", "property": "surface energy and band edges", "of": {"face": "(0 0 1)", "termination": "O, with O at 0.73 Å and Rb at 0.92 Å beneath it as cut"}, "method": {"name": "r²SCAN on a slab, with HSE06 for the band edges that are marked so", "program": "dft", "known_error": "Magnets with a gap are untested, and on ten faces of other crystals ionisation energies were on average 0.8 eV too low in r²SCAN and 0.4 eV off in HSE06, and up to 1.7 and 1.1 too low."}, "notes": ["The slab was started in the crystal's magnetic order, and no other was tried at the face.", "The cut breaks 15.7 Rb–O (2.94 to 2.99 Å) bonds per nm², for the two new faces together.", "The slab's atoms weren't shaken in DFT, so any distortion that orders the orbitals at the face may have been missed. In our tests with a U on six faces whose ions have a choice of orbitals, shaking lowered two surface energies, by 12 and 23%.", "The slab is bare and stoichiometric. A learned potential (PET-OMat) chose its cut and starting positions, from which r²SCAN relaxed it, with its middle held. A reconstruction may have been missed.", "The remaining notes are on the crystal's structure and ground state.", "r²SCAN can choose the wrong magnetic order, or give one to a crystal that really has none."], "caution": "Some of these results are doubtful; see the notes after them.", "structure": {"cell": {"a": 6.426, "b": 5.964, "c": 8.756, "beta": 122.49}, "sites": [["Rb", "4e", 0.2267, 0.2443, 0.0851], ["O", "4e", 0.0955, 0.5627, 0.7901], ["O", "4e", 0.2828, 0.7057, 0.8885], ["O", "4e", 0.3201, 0.7493, 0.5525]], "relaxed_in": "r²SCAN", "starting_structure": "a calculated one from the Materials Project", "slab": {"atoms": 48, "thickness_A": 22.2, "surface_cell": {"a": 5.96, "b": 6.43, "gamma": 90.0}}}, "values": {"surface_energy_J_per_m2": 0.18, "ionisation_energy_eV": 5.39, "electron_affinity_eV": 3.74, "ionisation_energy_hse06_eV": 6.41, "electron_affinity_hse06_eV": 3.14, "gap_at_face_eV": 1.65, "tensile_surface_stress_averaged_over_directions_N_per_m": 0.2, "outer_atoms_move_out_from_slab_middle_A": {"O": -0.18}}, "ground_state": {"method": "r²SCAN", "program": "dft", "energy_above_hull_meV_per_atom": 42, "magnetic_order": "antiferromagnetic"}, "notes_on_the_results": {"notes": ["Relaxing moves O atoms by up to 1.1 Å, so the values are of a face that has rearranged, and may no longer end as it was cut.", "Another cut of this face, which the learned potential puts about as low or lower, wasn't calculated to the end or failed a check.", "The remaining notes are on the crystal's structure and ground state.", "Where a spin is spread over several atoms, as here, the gap in r²SCAN was typically about half of HSE06's in our tests."]}, "run_times": {"this_property": ["The learned potential PET-OMat, first guess at the structure, which DFT may not use (16 atoms): 13 s on 4 vCPUs (AMD EPYC).", "The learned potential PET-OMat, screening and relaxations of candidate slabs, 3 runs (at most 96 atoms): from 90 s (1 face) to 5.9 min (13 faces) on 16 vCPUs, summing to 9.1 min.", "r²SCAN single point, 16 runs (spin-polarised): from 12 s (16 atoms, 60 k-points) to 11 min (48 atoms, 90 k-points, cell with vacuum) on 16 vCPUs (AMD EPYC), summing to 20 min.", "r²SCAN single point, 2 runs (spin-polarised): 24 s (16 atoms, 48 k-points) and 24 s (32 atoms, 4 k-points, cell with vacuum) on 4 vCPUs (AMD EPYC).", "r²SCAN relaxation in a fixed cell, 8 runs (9 k-points, spin-polarised, cell with vacuum): from 35 s (32 atoms, 7 steps) to 78 s (48 atoms, 8 steps) on 16 vCPUs, summing to 8.0 min.", "r²SCAN single point with band energies, 4 runs (48 atoms, spin-polarised, cell with vacuum): from 86 s (12 k-points, bands at 20 k-points) to 1.9 min (12 k-points, bands at 29 k-points) on 16 vCPUs (AMD EPYC), summing to 6.7 min.", "r²SCAN single point with band energies (16 atoms, 24 k-points, bands at 1 k-point, spin-polarised): 20 s on 4 vCPUs (Intel Xeon).", "HSE06 single point with band energies (16 atoms, 24 k-points, bands at 4 k-points, spin-polarised): 34 s on 16 vCPUs (AMD EPYC).", "HSE06 single point, 4 runs (32 atoms, spin-polarised, cell with vacuum): from 50 s (4 k-points) to 87 s (6 k-points) on 16 vCPUs (AMD EPYC), summing to 4.2 min.", "Together these used 13 vCPU-hours.", "These runs were for 5 cuts of its faces together."]}}